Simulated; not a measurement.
{"property": "capture of carriers at a defect's level", "host": "bixbyite In₂O₃", "formula": "In2O3", "space_group": "Ia-3", "defect": "Sn on a site of In next to an interstitial O", "symbol": "Sn_In–O_i", "level": "(0/-1)", "lies_on": "site 2 of In's 2 kinds (6 O at a mean 2.19 Å in the crystal)", "series": ["Capture at the levels of Sn_In–O_i in bixbyite In₂O₃", "Capture at the (0/-1) level of Sn_In in bixbyite In₂O₃, alone and with a neighbouring defect", "Capture at the (0/-1) level of O_i in bixbyite In₂O₃, alone and with a neighbouring defect"], "method": "Every value is calculated by DFT, and not measured, in our plane-wave PAW DFT code. Each is under its method's name: the screened hybrid HSE06; DD-r²SCAN, which is r²SCAN with a share of 1/ε∞ = 0.232 of unscreened exact exchange; the middle-range hybrid HISS; or plain r²SCAN, whose gap is too narrow. The cell has 160 sites, on r²SCAN's lattice, with one mean-value k-point and smooth cutoffs centred on 510 eV (HSE06 and HISS) and 540 eV (DD-r²SCAN and r²SCAN). Each charge's start came from a search of many sites, shapes and spins in r²SCAN and HSE06, on an earlier build. HSE06 relaxed those starts. To find two states that a downhill path joins, one charge's structure is then given the other charge and relaxed. Each method relaxed both states at those spins, and followed each along the line through the minima, with closed shells kept unpolarised. Lower electronic states were searched for at both minima's structures, and not at the other points. The points take a looser SCF tolerance than the default, which moved a test's energy by under 0.2 meV. Where the carrier leaves its orbital on the defect, the difference of the two curves is extended as a straight line. Levels have Kumagai and Oba's correction (Phys. Rev. B 89, 195205), and count from that method's own band edges. The ions beyond the cell are added, as a second vibration that a point charge displaces, to the relaxation energies, Huang–Rhys factors, light, barriers and cross-sections. Cross-sections follow Alkauskas, Yan and Van de Walle (Phys. Rev. B 90, 075202), on each method's anharmonic curves. All take HSE06's electron–phonon coupling with the bands within 26 meV of the edge, uncorrected for the cell's charge, and a point charge's Sommerfeld factor at HSE06's harmonic mean mass. That analysis is by our own code. There is no spin–orbit coupling, dispersion term, vibrational entropy or narrowing of the gap by vibrations.", "lab_check": {"result": "This kind missed most of the marks that were set before it was compared with measurements. Only its levels passed. The figures are HSE06's, mostly for Si, Ge and GaN, and no gate oxide or silicon nitride was checked.", "levels": "Passed in HSE06 and DD-r²SCAN, and missed in the other two. 55 of 57 were found, and missed by 0.13 eV on average (10% of the gap), and by up to 0.67. DD-r²SCAN's missed by 0.13, HISS's by 0.18 and r²SCAN's by 0.28. Differences within a host missed by 0.14 eV, which is 90% of their mean size, though those over 0.2 eV had the right sign in 93% of pairs. The only three in oxides (Ga₂O₃ and ZnO) were all about 0.4 eV too shallow (34 to 71% of their depth). HSE06's gaps of GaN and AlN are 8% too narrow, and the other hybrids' 5 to 16% too wide. Oxides' gaps may be further off.", "relaxation_energies": "Missed. 20 were too large by 0.17 eV on average (53% of the measured mean), as an offset and not a factor, and the other hybrids' were larger still. In GaN about 0.07 eV of that comes from how the measured ones are defined. Changes within a host were good to 28%, and those over 0.1 eV had the right sign in 96% of pairs. Ten phonon energies were 37% too low, largely as they leave out the ions beyond the cell.", "light": "Missed. All 16 energies were too low, by 0.45 eV on average (17%; DD-r²SCAN's missed by 12% and HISS's by 11%) and by up to 1.3 in ZnO, though changes over 0.2 eV within a host all had the right sign. Ten widths in GaN were within 11% on average, but their order was unreliable.", "cross_sections": "Missed badly. 30 of 44 got a value. The 16 that release under three times their relaxation energy were off by a median factor of 10, and by up to 10⁵. The other 14 were off by a median factor of about 6,000, and by up to 10¹⁰ or more, nearly all too low, as were all 7 at attractive centres.", "barriers": "Missed. The cross-sections' own had a value for only 11, which missed by 0.02 eV on average, or as much as their size. Of the 16 classical barriers on the curves, 8 were under 0.1 eV, and the rest were 0.12 to 2.3 eV. So a high barrier or a small cross-section here doesn't show that the real capture is slow."}, "known_error": "A random sample, of 69 levels of 25 defects, was repeated in HSE06 in a cell about twice as large, at one k-point. In gaps over 2 eV the levels moved by 0.3% of the gap on average, the relaxation energies by 1.5% of their mean and the barriers by 5% of theirs. In narrower gaps those were 1.3%, 7% and 27%, the last mostly in a few cases. Cross-sections typically moved under twofold, but at worst by over 10⁵ (in Ge). By the later, fuller set of those repeats, about one in nine distances between the minima, and one in seven Huang–Rhys factors, moved by 10% or more. Searching 26 crossings in all coordinates changed their barriers by about 20% of their mean, and lowered 5 by over 0.1 eV. In a small cell, VASP's HSE06 repeated 172 sums of the two relaxation energies to 0.3% of their mean in the wider gaps, and to 0.5% in the narrower. In one more it ended in another electronic state, and was 55% higher. A barrier that rests on an extended curve is rough. Searching 61 defects again, with three times the random moves, found a lower state at 7 of their 183 stable charges (4%).", "definitions": "Q is the mass-weighted distance along the straight line from the higher charge's minimum (x = 0) to the lower's (x = 1). A charge's relaxation energy is its energy at the other's structure above its own minimum. Its phonon energy is from the cell's curvature along Q about that minimum, and its Huang–Rhys factor counts the phonons in its relaxation. A barrier on the curves is the least classical energy at which the two states meet, with the carrier at its band's edge. Tunnelling or a crossing off the line can make a real activation energy far lower, and a repulsive centre's field adds to it. Marcus's is (released − λ)²/4λ, for the mean relaxation energy λ, where the two are within twofold. A capture is inverted if it releases more than the final charge's relaxation energy. Light's energies are vertical ones, between the level and that band's edge. They're given where they lie in the gap and both charges keep the carrier on the defect, and don't show that it glows. A width is at half height, for a Gaussian. It takes one vibration along the line for all those in the cell, and so is narrower than they would give wherever soft and stiff ones both take part. A cross-section is for direct capture by many phonons alone, into one final structure, and is the coefficient over √(3kT/m), with the density-of-states mass. It leaves out capture through excited or hydrogen-like states, other vibrations, Auger capture and light, so a real one can be far larger. The carrier is taken to be in its band, though many oxides trap holes by themselves. A host's atom between the sites, with an empty site beside it, has sometimes just swung aside by about 1 Å, with its bonds whole. A small v is a vacancy.", "notes_with_values_in_HSE06_unless_they_name_another_method": ["In this host HSE06 traps a hole with no defect, about 0.12 eV from its band's edge. So a defect binds one only by as much as its level is deeper than that.", "Some of these results are doubtful; see the notes after them."], "band_gap_eV": {"HSE06": 2.6, "DD-r²SCAN": 3.52, "HISS": 3.55, "r²SCAN": 1.67}, "level_above_valence_band_eV": {"HSE06": 1.61, "DD-r²SCAN": 2.13, "HISS": 2.05, "r²SCAN": 0.98}, "distance_between_the_minima_u½Å": {"HSE06": 5.02, "DD-r²SCAN": 5.15, "HISS": 5.33, "r²SCAN": 4.35}, "longest_move_of_an_atom_Å": {"HSE06": 0.57, "DD-r²SCAN": 0.58, "HISS": 0.59, "r²SCAN": 0.48}, "part_of_each_relaxation_energy_from_ions_beyond_the_cell_eV": 0.22, "states": [{"charge": 0, "net_spin_μB": 1, "structure_in_HSE06": "One O lies between the sites, with 1 Sn at 2.00 Å, 5 O at 2.14 to 2.74 Å and 2 In at 2.17 to 2.51 Å. One Sn lies on a 6-fold site of In, with 6 O at 2.00 to 2.13 Å. Those two atoms are 2.00 Å apart.", "relaxation_energy_eV": {"HSE06": 1.12, "DD-r²SCAN": 1.26, "HISS": 1.42, "r²SCAN": 0.76}, "phonon_energy_meV": {"HSE06": 20, "DD-r²SCAN": 21, "HISS": 22, "r²SCAN": 19}, "Huang_Rhys_factor": {"HSE06": 48.0, "DD-r²SCAN": 53.0, "HISS": 58.0, "r²SCAN": 32.0}}, {"charge": -1, "net_spin_μB": 0, "structure_in_HSE06": "One O lies between the sites, with 1 Sn at 2.05 Å, 3 In at 2.15 to 2.31 Å and 6 O at 2.49 to 2.65 Å. One Sn lies on a 6-fold site of In, with 7 O at 2.05 to 2.32 Å. Those two atoms are 2.05 Å apart.", "relaxation_energy_eV": {"HSE06": 1.89, "DD-r²SCAN": 1.98, "HISS": 2.12, "r²SCAN": 1.48}, "phonon_energy_meV": {"HSE06": 29, "DD-r²SCAN": 29, "HISS": 29, "r²SCAN": 29}, "Huang_Rhys_factor": {"HSE06": 60.0, "DD-r²SCAN": 63.0, "HISS": 68.0, "r²SCAN": 47.0}}], "electron_capture": {"reaction": "Sn_In–O_i(0) + e⁻ → Sn_In–O_i(-1)", "centre": "neutral", "energy_released_eV": {"HSE06": 0.99, "DD-r²SCAN": 1.39, "HISS": 1.5, "r²SCAN": 0.69}, "barrier_on_the_curves_eV": {"DD-r²SCAN": 0.04, "HISS": 0.05, "r²SCAN": 0.09}, "Marcus's_barrier_eV": {"HSE06": 0.04, "DD-r²SCAN": 0.01, "HISS": 0.01, "r²SCAN": 0.04}, "absorbed_light_that_frees_the_carrier_eV": {"HSE06": 2.11, "DD-r²SCAN": 2.65, "HISS": 2.91, "r²SCAN": 1.45}, "direct_multiphonon_cross_section_at_300_K_cm²": {"HSE06": 2.7e-17, "DD-r²SCAN": 2.6e-16, "HISS": 2.6e-16, "r²SCAN": 2.8e-17}, "its_range_among_the_hybrids_in_decades": 1.0, "in_HSE06": {"coupling_eV_per_u½Å": 0.0081, "coupling_taken_at": "Sn_In–O_i(-1)", "Sommerfeld_factor_at_300_K": 1.0, "coefficient_at_300_K_cm³_per_s": 6.8e-10, "cross_section_cm²": {"150 K": 4e-18, "450 K": 5.3e-17}, "its_activation_energy_near_300_K_eV": 0.05}}, "hole_capture": {"reaction": "Sn_In–O_i(-1) + h⁺ → Sn_In–O_i(0)", "centre": "attractive", "energy_released_eV": {"HSE06": 1.61, "DD-r²SCAN": 2.13, "HISS": 2.05, "r²SCAN": 0.98}, "barrier_rests_on_an_extended_curve_in": "HSE06, DD-r²SCAN, HISS and r²SCAN", "barrier_on_the_curves_eV": {"DD-r²SCAN": "0.2 to 0.4, by where the extension begins", "r²SCAN": 0.03}, "Marcus's_barrier_eV": {"HSE06": 0.0, "DD-r²SCAN": 0.04, "HISS": 0.01, "r²SCAN": 0.0}, "emitted_light_eV": {"HSE06": 0.5, "DD-r²SCAN": 0.87, "HISS": 0.63, "r²SCAN": 0.22}, "its_width_at_0_K_eV": {"HSE06": 0.36, "DD-r²SCAN": 0.37, "HISS": 0.39}, "doubts_on_the_cross_section": "In HSE06 and HISS the curves cross close to the minimum at which the coupling was taken, where a coupling that is linear in the move vanishes, so the cross-section may be off tenfold or more, mostly by being too small. An attractive centre often captures much faster through its hydrogen-like states.", "direct_multiphonon_cross_section_at_300_K_cm²": {"HSE06": 5.8e-16, "HISS": 2.7e-16}, "its_range_among_the_hybrids_in_decades": 0.3, "in_HSE06": {"coupling_eV_per_u½Å": 0.013, "coupling_taken_at": "Sn_In–O_i(-1)", "Sommerfeld_factor_at_300_K": 33.0, "coefficient_at_300_K_cm³_per_s": 3.1e-09, "cross_section_cm²": {"150 K": 4.8e-16, "450 K": 8.1e-16}, "its_activation_energy_near_300_K_eV": 0.02}}, "agreement_between_methods": {"the_level_lies": {"in the gap's upper half": "HSE06, DD-r²SCAN, HISS and r²SCAN"}, "the_lower_barrier_on_the_curves_is": {"neither, within 0.05 eV or both too high": "HSE06", "the electron's": "HISS", "the hole's": "r²SCAN"}, "the_electron's_capture_is": {"not inverted": "HSE06, DD-r²SCAN, HISS and r²SCAN"}, "the_hole's_capture_is": {"inverted": "HSE06, DD-r²SCAN, HISS and r²SCAN"}, "range_of_λ_among_the_hybrids_as_percent_of_its_mean": 16}, "atoms_in_HSE06": {"orbital_that_takes_the_carrier": "By Löwdin's projections at x = 0.4 and one k-point, which can make like atoms differ, it has 47% on O1 (mostly p) and 31% on O7 (mostly p), and 1% on the half of the atoms that is furthest from the defect.", "bonds_and_near_distances_that_change_most_Å_from_0_to_-1": ["In3–O1 2.899 → 2.307", "O7–Sn1 2.757 → 2.263", "In2–O1 2.513 → 2.147", "O1–O7 2.14 → 2.49", "O4–Sn1 2.107 → 2.321", "In2–O2 2.381 → 2.541", "In4–O10 2.213 → 2.112"], "columns": "atom | place at x = 0, in Å from the defect's middle | move to x = 1, in Å | moments at x = 0 and 1, in μB | Bader charges likewise", "nearest_atoms": ["O1 | 0.38 0.78 -0.51 | 0.56 -0.09 -0.07 | 0.54 0.00 | -0.98 -1.31", "Sn1 | -0.38 -0.78 0.51 | 0.01 0.17 -0.17 | 0.00 0.00 | 2.57 2.56", "O2 | 1.04 0.04 1.76 | -0.12 -0.08 0.08 | 0.03 0.00 | -1.31 -1.32", "O3 | 1.05 -1.82 -0.57 | -0.05 -0.06 0.00 | 0.00 0.00 | -1.32 -1.32", "O4 | -1.16 -2.07 1.97 | -0.04 0.01 -0.03 | 0.00 0.00 | -1.32 -1.31", "O5 | -1.66 0.57 1.51 | 0.01 0.05 0.00 | -0.01 0.00 | -1.32 -1.32", "O6 | -1.63 -2.01 -0.69 | -0.01 -0.04 -0.04 | 0.00 0.00 | -1.31 -1.31", "O7 | -1.54 0.78 -1.46 | 0.07 -0.17 0.22 | 0.36 0.00 | -1.10 -1.31", "In1 | -0.06 2.19 -2.10 | 0.04 -0.12 0.12 | 0.00 0.00 | 2.02 2.00", "In2 | 2.33 1.76 0.73 | 0.00 -0.03 -0.05 | 0.01 0.00 | 1.99 2.00", "O8 | 1.56 3.09 -0.76 | 0.02 0.08 0.03 | 0.01 0.00 | -1.30 -1.31", "O9 | 1.00 0.61 -3.17 | -0.04 0.00 -0.06 | 0.00 0.00 | -1.30 -1.31", "In3 | 2.34 -0.69 -2.06 | -0.06 0.10 0.10 | 0.00 0.00 | 1.99 2.00", "O10 | 3.38 0.68 -0.76 | 0.19 0.05 -0.01 | 0.01 0.00 | -1.30 -1.31", "In4 | 4.94 1.46 -2.11 | 0.04 0.01 -0.03 | 0.00 0.00 | 1.97 1.97"]}, "curves_in_HSE06": {"columns": "x | Q in u½Å | the cell's energy in eV above its own minimum, of Sn_In–O_i(0) | of Sn_In–O_i(-1). Brackets mark a point that the curve leaves out, as one charge's electrons are changing their state there or before it, and a dash one that wasn't obtained.", "points": ["-1.24 | -6.22 | 2.599 | –", "-0.94 | -4.71 | 1.416 | –", "-0.65 | -3.25 | 0.630 | (3.190)", "-0.36 | -1.79 | 0.175 | (2.573)", "0.00 | 0.00 | 0.000 | 1.664", "0.20 | 1.00 | 0.045 | 1.140", "0.40 | 2.01 | 0.170 | 0.691", "0.60 | 3.01 | 0.359 | 0.335", "0.80 | 4.01 | 0.603 | 0.092", "1.00 | 5.02 | 0.896 | 0.000", "1.25 | 6.29 | (1.387) | 0.189", "1.44 | 7.23 | – | 0.640", "1.62 | 8.15 | – | 1.443", "1.80 | 9.03 | – | 2.649"]}, "host_crystal": {"primitive_cell_Å": ["5.0785 5.0785 5.0785", "5.0785 -5.0785 -5.0785", "-5.0785 5.0785 -5.0785"], "supercell_matrix": [[-1, 1, 0], [-1, -1, -2], [-1, -2, -1]], "nearest_image_Å": 14.4, "means_over_directions_in_r²SCAN": {"optical_permittivity": 4.31, "static_permittivity": 10.5, "mean_longitudinal_optical_phonon_meV": 70}, "masses_of_one_band_and_valley_in_HSE06": {"electron": {"density_of_states": 0.22, "harmonic_mean": 0.22}, "hole": {"density_of_states": 5.0, "harmonic_mean": 4.4}}}, "notes_on_the_results": {"notes_with_values_in_HSE06_unless_they_name_another_method": ["This Sn_In–O_i(0) lies 0.03 eV above the lowest that was found at that charge. The level between the two charges' lowest states is at 1.64 eV from the valence band's edge.", "Sn_In–O_i(0) is never the lowest charge (a negative U), by at least 0.42 eV: +1 and -1 are equal at 2.06 eV from the valence band's edge."]}, "run_times": ["HSE06 relaxation and search for lower electronic states in our DFT code, 3 runs (161 atoms): 32 to 42 s each on one H100.", "HSE06 in our DFT code: both charges' relaxations, the points of both curves, and the searches for lower electronic states (161 atoms): 239 s on one H100.", "HSE06 relaxation of the perfect supercell, and band edges in the primitive cell, in our DFT code (160 atoms): 18 s on one H200.", "HSE06 electron–phonon couplings with the band edges in our DFT code (161 atoms): 107 s on one H100.", "DD-r²SCAN in our DFT code: both charges' relaxations, the points of both curves, and the searches for lower electronic states (161 atoms): 390 s on one H100.", "DD-r²SCAN relaxation of the perfect supercell, and band edges in the primitive cell, in our DFT code (160 atoms): 17 s on one H100.", "HISS in our DFT code: both charges' relaxations, the points of both curves, and the searches for lower electronic states (161 atoms): 280 s on one H100.", "HISS relaxation of the perfect supercell, and band edges in the primitive cell, in our DFT code (160 atoms): 38 s on one H200.", "r²SCAN in our DFT code: both charges' relaxations, the points of both curves, and the searches for lower electronic states (161 atoms): 1,188 s on 32 vCPUs (Intel Xeon 6975P-C).", "r²SCAN relaxation of the perfect supercell, and band edges in the primitive cell, in our DFT code (160 atoms): 28 s on 32 vCPUs (AMD EPYC)."]}